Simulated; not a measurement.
{"material": "amorphous SiO₂/largely crystalline HfO₂ with an oxide layer of Po, at 3.6×10¹⁴ cations/cm²", "family": "thinner and thicker dipole layers between amorphous silica and largely crystalline hafnia", "design": {"dopant": "Po", "codopant": null, "share": 50, "cations": 4}, "added_cations_1e14_per_cm2": {"Po": 3.63}, "method": "Learned potentials made this structure. NEP89 quenched the two films, and PET-MAD relaxed them, and then, with every mass set to 25 u, melted the middle of the stack at 5000 K, held it at 3200 K for 4.5 ps, cooled it to 1400 K in 9 ps and then to 100 K, and relaxed it. r²SCAN at 500 eV (PAW, Γ point, dipole correction) then relaxed it for up to 12 steps, towards 0.12 eV/Å. Atoms tagged 0 stayed where the potentials put them, and those tagged 2 moved as one body. The undoped stacks' and crystalline oxides' values were calculated beforehand in the DFT code, with the same PAW files. A threshold shift is the vacuum step of a blank, which is the same stack with a layer of HfO₂, less this stack's. The blank's layer has as many cations as this one. What HSE06 adds to the blank is taken from a blank with eight. No cell was tested for whether bonds still join the silica to the hafnia.", "check_against_measurements": "At this dose the method failed its check. With La, Al and Y, mean shifts from the blank were 0.165 V off, where predicting no shift gives 0.166, though the three came out in the measured order. From the stack with no layer, which wasn't the check's zero, they were 0.05 V off. The measured values were interpolated or scaled from other doses, and the other elements and quantities are unchecked at this one. No measured shift was compared for Po.", "limits": "There is no silicon channel, gate metal or fixed charge, and the layer was put at the interface by hand. The potentials have no explicit long-range electrostatics. PET-MAD's energies favour large dipoles more than r²SCAN's do, so it probably exaggerates differences between layers. The slab's free faces can set its gap. The melt's height is fixed by an assumed volume for each oxide, which the added thickness mostly repeats.", "note": "This is one small glass. Its step scatters from glass to glass by 0.6 to 1.2 V, depending on the layer, so only the mean of many is a prediction. A state's shares are as the DFT code divides it among the atoms, and another division would give other shares.", "zero_of_the_shifts": "The blank only adds HfO₂ to HfO₂, which should shift nothing, yet its vacuum step lies 0.21 ± 0.05 V from that of the stack with no layer, for an unknown cause. So the zero of these shifts is unsure by about that much, and those from the blank were mostly more negative than the measured ones.", "threshold_shift_of_all_cells_V": {"mean": -0.795, "standard_error": 0.072, "cells": 125, "mean_from_the_stack_with_no_layer": -0.567}, "r2SCAN": {"vacuum_step_hafnia_less_silica_eV": 0.135, "slab_gap_eV": 2.955, "highest_filled_state_shares": {"Si": 0.0, "O": 0.96, "Hf": 0.04, "Po": 0.0}, "lowest_empty_state_shares": {"Si": 0.0, "O": 0.46, "Hf": 0.07, "Po": 0.47}, "threshold_shift_V": -1.955, "largest_force_left_eV_per_angstrom": 0.234, "dopants": {"Po": {"effective_coordination_number": 3.24, "oxygen_bond_angstrom": 2.03, "share_of_its_oxygens_on_Si": 0.43, "share_of_its_oxygens_on_Hf": 0.64}}, "Si_O_Si_bridges": 41, "oxygens_on_one_Si": 14, "O_O_bonds": 0}, "structure_from_the_learned_potentials": {"cell_angstrom": [10.5, 10.5, 28.0], "elements": "Si Si Si O O O O O Si O O O O O O O O O Si O Si O O O Si O O O O O Si O Si O O Si Si O Si Si Si O O O Si O O O Si O O Si O Si Si O O O O O O O O Si O O O Si Si O Si Si Hf O O Hf Hf O Hf O O O O O O Hf O Hf O Hf Hf O O Hf Hf O O O O Hf O O Hf O O O O Hf Hf Hf O Hf O O O O O Hf O O O O O Hf O Hf Hf O Hf O O O Hf O Hf O O O O O Hf O O O O O O Po Po Po Po O O O O O", "tags": "101000110010010110110100101010110101100011110110011011010001100101011000122122212221121222221212122211121121112211112121112121221111222221211121111111111111", "positions_angstrom": [[5.198, 8.42, 11.314], [5.356, 6.507, 5.766], [5.429, 1.744, 9.092], [4.18, 5.397, 5.605], [1.628, 4.806, 5.534], [1.114, 8.47, 7.7], [4.574, 2.754, 10.034], [3.76, 5.318, 10.386], [8.049, 5.33, 5.978], [6.78, 2.412, 8.431], [9.954, 1.145, 12.829], [6.089, 2.103, 5.914], [2.906, 4.525, 7.83], [6.104, 1.562, 15.27], [0.042, 10.028, 5.902], [8.752, 3.199, 11.643], [5.356, 7.1, 12.24], [6.75, 5.894, 5.173], [2.857, 5.614, 9.02], [8.242, 0.593, 10.957], [1.043, 8.726, 6.108], [5.415, 8.044, 9.734], [2.514, 9.02, 5.549], [9.442, 9.755, 8.234], [0.861, 0.934, 9.345], [4.476, 9.098, 7.452], [3.703, 9.031, 11.523], [7.927, 3.803, 6.486], [10.03, 6.287, 19.168], [8.487, 1.21, 6.683], [8.358, 9.995, 19.213], [10.453, 1.81, 10.326], [0.017, 8.71, 8.858], [4.521, 3.887, 17.883], [3.513, 2.834, 5.893], [0.325, 0.079, 13.689], [9.334, 1.674, 11.456], [0.571, 7.324, 5.448], [4.574, 1.642, 6.266], [4.758, 7.742, 8.286], [3.208, 2.175, 10.737], [2.376, 1.421, 9.576], [5.848, 0.544, 10.049], [6.329, 9.46, 11.902], [0.358, 5.767, 5.887], [7.391, 4.563, 18.085], [0.78, 9.823, 9.818], [5.62, 6.753, 7.349], [9.351, 6.058, 8.413], [1.468, 5.488, 9.911], [10.056, 9.146, 13.874], [4.083, 9.208, 5.872], [3.586, 1.155, 11.905], [2.359, 4.959, 11.226], [9.804, 0.37, 7.106], [9.754, 7.376, 9.312], [4.896, 7.964, 5.147], [0.142, 5.61, 7.508], [4.504, 1.344, 7.87], [10.071, 6.147, 14.167], [8.943, 4.825, 9.364], [0.369, 1.413, 7.81], [4.37, 0.25, 5.448], [6.612, 6.175, 12.656], [9.456, 5.36, 5.151], [4.128, 10.105, 13.883], [3.315, 7.041, 8.453], [3.26, 10.214, 12.566], [6.695, 0.492, 11.455], [8.207, 6.273, 7.299], [3.06, 4.377, 6.206], [7.349, 2.369, 6.895], [8.511, 5.368, 15.233], [9.904, 5.187, 22.797], [6.408, 7.994, 22.852], [5.757, 5.297, 17.364], [1.158, 9.145, 22.421], [9.906, 10.437, 22.798], [8.155, 3.895, 22.426], [6.913, 9.568, 18.713], [1.156, 7.675, 21.03], [1.155, 5.151, 20.839], [2.905, 5.188, 22.792], [0.862, 10.354, 17.757], [9.442, 8.838, 19.105], [2.906, 1.312, 21.322], [0.6, 0.898, 15.047], [8.158, 9.144, 22.425], [6.403, 2.745, 22.853], [6.405, 1.308, 21.328], [1.156, 3.895, 22.42], [8.154, 2.424, 21.039], [9.159, 0.894, 18.911], [2.907, 6.562, 21.322], [8.189, 2.904, 18.66], [4.665, 10.401, 20.84], [4.637, 6.922, 16.672], [2.907, 7.998, 22.848], [4.662, 5.152, 20.841], [4.657, 3.895, 22.423], [2.848, 1.453, 19.258], [2.193, 5.061, 16.572], [2.652, 10.108, 18.314], [8.157, 7.674, 21.036], [6.49, 1.832, 19.267], [7.389, 6.711, 13.948], [8.155, 5.148, 20.842], [2.724, 7.411, 16.223], [9.721, 7.557, 17.676], [4.573, 0.382, 15.633], [4.659, 7.676, 21.034], [9.904, 1.309, 21.325], [6.24, 4.564, 12.69], [10.017, 3.463, 19.159], [1.66, 10.149, 12.836], [8.561, 2.29, 16.852], [8.156, 10.399, 20.843], [6.74, 3.034, 14.146], [6.406, 5.185, 22.799], [9.019, 9.732, 16.481], [2.116, 7.56, 14.378], [6.482, 4.655, 15.513], [1.155, 10.401, 20.838], [10.082, 1.008, 16.834], [9.909, 7.997, 22.848], [5.376, 8.427, 18.056], [4.66, 9.145, 22.423], [1.154, 2.424, 21.031], [0.518, 4.772, 18.214], [3.518, 8.405, 18.818], [3.128, 9.373, 16.383], [4.554, 0.429, 17.716], [6.408, 6.559, 21.326], [4.657, 2.426, 21.033], [9.906, 6.56, 21.324], [6.407, 10.435, 22.801], [2.908, 10.438, 22.791], [6.106, 6.788, 18.844], [2.904, 2.748, 22.846], [8.099, 7.302, 16.318], [4.625, 2.169, 18.734], [3.375, 2.085, 15.751], [9.907, 2.747, 22.85], [1.124, 7.442, 17.319], [1.956, 5.611, 12.605], [7.656, 6.129, 11.358], [9.786, 5.38, 16.805], [7.392, 4.255, 10.585], [1.894, 3.38, 15.392], [0.673, 7.321, 13.035], [7.729, 8.922, 15.108], [8.573, 3.607, 14.344], [6.497, 1.683, 12.511], [5.96, 9.263, 16.104], [2.352, 3.353, 11.422], [0.82, 2.85, 16.996]]}, "structure_after_r2SCAN": {"cell_angstrom": [10.5, 10.5, 28.0], "elements": "Si Si Si O O O O O Si O O O O O O O O O Si O Si O O O Si O O O O O Si O Si O O Si Si O Si Si Si O O O Si O O O Si O O Si O Si Si O O O O O O O O Si O O O Si Si O Si Si Hf O O Hf Hf O Hf O O O O O O Hf O Hf O Hf Hf O O Hf Hf O O O O Hf O O Hf O O O O Hf Hf Hf O Hf O O O O O Hf O O O O O Hf O Hf Hf O Hf O O O Hf O Hf O O O O O Hf O O O O O O Po Po Po Po O O O O O", "tags": "101000110010010110110100101010110101100011110110011011010001100101011000122122212221121222221212122211121121112211112121112121221111222221211121111111111111", "positions_angstrom": [[5.265, 8.338, 11.358], [5.356, 6.507, 5.766], [5.45, 1.707, 9.099], [4.18, 5.397, 5.605], [1.628, 4.806, 5.534], [1.114, 8.47, 7.7], [4.606, 2.669, 10.093], [3.798, 5.275, 10.37], [8.049, 5.33, 5.978], [6.78, 2.412, 8.431], [10.077, 1.007, 12.832], [6.089, 2.103, 5.914], [2.906, 4.525, 7.83], [6.215, 1.353, 15.291], [0.042, 10.028, 5.902], [8.855, 3.138, 11.727], [5.523, 7.023, 12.268], [6.75, 5.894, 5.173], [2.872, 5.607, 9.033], [8.29, 0.562, 11.003], [1.043, 8.726, 6.108], [5.412, 8.001, 9.751], [2.514, 9.02, 5.549], [9.442, 9.755, 8.234], [0.878, 0.928, 9.34], [4.476, 9.098, 7.452], [3.764, 8.902, 11.643], [7.927, 3.803, 6.486], [10.141, 6.082, 19.371], [8.487, 1.21, 6.683], [8.382, 9.792, 19.404], [10.478, 1.792, 10.335], [0.017, 8.71, 8.858], [4.568, 3.717, 18.082], [3.513, 2.834, 5.893], [0.337, -0.082, 13.779], [9.415, 1.604, 11.513], [0.571, 7.324, 5.448], [4.574, 1.642, 6.266], [4.758, 7.742, 8.286], [3.218, 2.098, 10.764], [2.395, 1.404, 9.554], [5.921, 0.496, 10.017], [6.376, 9.419, 11.893], [0.358, 5.767, 5.887], [7.49, 4.395, 18.16], [0.787, 9.817, 9.813], [5.62, 6.753, 7.349], [9.351, 6.058, 8.413], [1.497, 5.464, 9.935], [10.03, 9.007, 13.941], [4.083, 9.208, 5.872], [3.516, 1.02, 11.903], [2.405, 4.914, 11.235], [9.804, 0.37, 7.106], [9.756, 7.375, 9.305], [4.896, 7.964, 5.147], [0.142, 5.61, 7.508], [4.504, 1.344, 7.87], [10.13, 5.945, 14.401], [8.911, 4.83, 9.358], [0.369, 1.413, 7.81], [4.37, 0.25, 5.448], [6.717, 6.058, 12.787], [9.456, 5.36, 5.151], [4.187, 10.085, 13.964], [3.315, 7.041, 8.453], [3.291, 10.102, 12.662], [6.729, 0.454, 11.456], [8.207, 6.273, 7.299], [3.06, 4.377, 6.206], [7.349, 2.369, 6.895], [8.554, 5.156, 15.478], [9.956, 4.927, 23.001], [6.459, 7.734, 23.057], [5.806, 5.104, 17.529], [1.209, 8.885, 22.626], [9.958, 10.177, 23.002], [8.206, 3.635, 22.63], [6.922, 9.386, 18.915], [1.208, 7.415, 21.235], [1.206, 4.891, 21.043], [2.956, 4.928, 22.997], [0.932, 10.358, 17.96], [9.436, 8.62, 19.246], [2.958, 1.052, 21.527], [0.541, 0.728, 15.148], [8.21, 8.884, 22.63], [6.454, 2.485, 23.058], [6.457, 1.048, 21.532], [1.207, 3.635, 22.625], [8.205, 2.164, 21.244], [9.147, 0.687, 19.071], [2.958, 6.302, 21.527], [8.206, 2.712, 18.854], [4.716, 10.141, 21.044], [4.749, 6.759, 16.805], [2.958, 7.738, 23.052], [4.713, 4.892, 21.045], [4.708, 3.635, 22.628], [2.905, 1.259, 19.474], [2.276, 4.968, 16.946], [2.702, 9.982, 18.449], [8.208, 7.414, 21.241], [6.531, 1.642, 19.459], [7.442, 6.538, 14.125], [8.207, 4.888, 21.047], [2.797, 7.341, 16.514], [9.741, 7.297, 17.864], [4.621, 0.292, 15.764], [4.71, 7.416, 21.239], [9.955, 1.049, 21.53], [6.276, 4.47, 12.771], [10.047, 3.21, 19.373], [1.708, 9.945, 12.993], [8.616, 2.158, 17.037], [8.207, 10.139, 21.048], [6.746, 2.918, 14.24], [6.457, 4.925, 23.004], [9.017, 9.581, 16.611], [2.171, 7.304, 14.648], [6.479, 4.462, 15.642], [1.206, 10.141, 21.043], [10.095, 0.837, 16.957], [9.961, 7.737, 23.053], [5.462, 8.204, 18.223], [4.711, 8.885, 22.628], [1.205, 2.164, 21.236], [0.58, 4.524, 18.519], [3.526, 8.174, 18.798], [3.147, 9.32, 16.478], [4.57, 0.369, 17.842], [6.459, 6.299, 21.531], [4.708, 2.166, 21.238], [9.957, 6.3, 21.529], [6.458, 10.175, 23.006], [2.959, 10.178, 22.996], [6.15, 6.566, 19.022], [2.956, 2.488, 23.051], [8.085, 7.107, 16.518], [4.671, 2.019, 18.981], [3.472, 2.054, 15.808], [9.958, 2.487, 23.055], [1.086, 7.517, 17.409], [2.038, 5.566, 12.622], [7.839, 5.988, 11.545], [9.893, 5.195, 17.014], [7.511, 4.205, 10.709], [1.987, 3.374, 15.677], [0.732, 7.148, 13.31], [7.737, 8.73, 15.306], [8.58, 3.461, 14.462], [6.492, 1.655, 12.489], [5.993, 9.127, 16.283], [2.397, 3.307, 11.432], [0.904, 2.686, 17.167]]}, "run_times": ["melt and quench of 2 cells with the learned potential PET-MAD, 64 runs (156 atoms): 1,996 to 5,693 s each on 4 vCPUs (AMD EPYC, Intel Xeon).", "r²SCAN relaxation, 128 runs (156 atoms): 351 to 2,498 s each on 16 vCPUs (AMD EPYC, Intel Xeon).", "HSE06 single point, 4 runs (156 atoms): 860 to 1,402 s each on 16 vCPUs (AMD EPYC, Intel Xeon)."]}